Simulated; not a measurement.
{"formula": "GdNi(SO4)(OH)3", "space_group": "Pnma", "property": "electric field gradients and quadrupole couplings", "method": {"name": "r²SCAN+U (U = 2.4 eV on Ni)", "program": "our DFT code", "known_error": "In our tests on 74 crystals, none a known magnet or with a U, 83 quadrupole couplings lay typically 10% from the measured ones, but small ones can be far off, and in four salts with nearly degenerate d orbitals Fe's Mössbauer splittings were mostly 1.6 to 3 times too large."}, "notes": ["The gradients are for atoms at rest. Vzz is the tensor's principal value of largest size. A coupling is the size of eQVzz/h, for the isotope's tabulated quadrupole moment Q (Stone, IAEA, INDC(NDS)-0833, 2021). A site's number counts its element's sites in the structure's order.", "Spin–orbit coupling is left out, which can move the gradients at and beside Gd. In our tests it moved some heavy elements' by next to nothing, and Bi's in Bi₂Se₃ by over half.", "The gradient at Ni is less sure than the known error says. In our repeats of gradients over 0.3 × 10²¹ V/m² that passed our other checks, our DFT code's and VASP's sizes differed by over a quarter at 17 of 48 sites of Ni and 12 of 44 of Ir, against 4% of all others.", "The gradient at Gd is less sure than the known error says: in our tests on three metals, Gd's was 0.4 to 1.6 times the measured one.", "The gradients are those of the magnetic state, whose order, uneven filling of the orbitals or slight distortion can give a site a gradient or an asymmetry that the structure's symmetry forbids. Where it makes a site's atoms differ, the largest is given. An NQR line leaves out the hyperfine field of that order, which would split it.", "Our tests had no ²H. Where water or a CH₃, NH₃ or NH₄ group turns, a measured coupling is an average, and can be far smaller.", "The remaining notes are on the crystal's structure and ground state.", "In our tests on oxides, the gap in r²SCAN with a U missed measured ones by 0.5 eV on average, and was about as often too wide as too narrow.", "r²SCAN+U can choose the wrong magnetic order, or give one to a crystal that really has none."], "caution": "The crystal's structure or ground state is in some doubt; see the notes after the results.", "structure": {"cell": {"a": 7.069, "b": 7.233, "c": 10.366}, "sites": [["Gd", "4c", 0.2413, 0.25, 0.197], ["Ni", "4a", 0, 0, 0], ["H", "4c", 0.2273, 0.25, 0.9246], ["H", "8d", 0.0225, 0.0514, 0.7638], ["S", "4c", 0.1221, 0.25, 0.5537], ["O", "4c", 0.0547, 0.25, 0.4173], ["O", "4c", 0.1252, 0.25, 0.9875], ["O", "4c", 0.4636, 0.25, 0.8548], ["O", "8d", 0.0457, 0.5638, 0.8094], ["O", "8d", 0.2378, 0.0818, 0.5753]], "relaxed_in": "r²SCAN+U (U = 2.4 eV on Ni)", "starting_structure": "a measured one from the Crystallography Open Database"}, "values": {"sites": {"Gd": {"Vzz_1e21_V_per_m2": -29.4, "asymmetry": 0.09, "isotope": "155Gd", "quadrupole_coupling_size_MHz": 904, "highest_NQR_line_MHz": 453}, "Ni": {"Vzz_1e21_V_per_m2": 6.1, "asymmetry": 0.44, "isotope": "61Ni", "quadrupole_coupling_size_MHz": 23.9, "highest_NQR_line_MHz": 12.3}, "H1": {"Vzz_1e21_V_per_m2": 3.79, "asymmetry": 0.02, "isotope": "2H", "quadrupole_coupling_size_MHz": 0.262, "highest_NQR_line_MHz": 0.198}, "H2": {"Vzz_1e21_V_per_m2": 3.89, "asymmetry": 0.03, "isotope": "2H", "quadrupole_coupling_size_MHz": 0.269, "highest_NQR_line_MHz": 0.204}, "S": {"Vzz_1e21_V_per_m2": -1.07, "asymmetry": 0.3, "isotope": "33S", "quadrupole_coupling_size_MHz": 1.79, "highest_NQR_line_MHz": 0.91}, "O1": {"Vzz_1e21_V_per_m2": 13.9, "asymmetry": 0.28, "Vzz_axis": "towards a neighbouring S", "isotope": "17O", "quadrupole_coupling_size_MHz": 8.61, "highest_NQR_line_MHz": 2.54}, "O2": {"Vzz_1e21_V_per_m2": 9.74, "asymmetry": 0.53, "Vzz_axis": "towards a neighbouring H", "isotope": "17O", "quadrupole_coupling_size_MHz": 6.03, "highest_NQR_line_MHz": 1.72}, "O3": {"Vzz_1e21_V_per_m2": 13.2, "asymmetry": 0.09, "Vzz_axis": "towards a neighbouring S", "isotope": "17O", "quadrupole_coupling_size_MHz": 8.16, "highest_NQR_line_MHz": 2.44}, "O4": {"Vzz_1e21_V_per_m2": 10.3, "asymmetry": 0.25, "Vzz_axis": "towards a neighbouring H", "isotope": "17O", "quadrupole_coupling_size_MHz": 6.37, "highest_NQR_line_MHz": 1.89}, "O5": {"Vzz_1e21_V_per_m2": 14.0, "asymmetry": 0.27, "Vzz_axis": "towards a neighbouring S", "isotope": "17O", "quadrupole_coupling_size_MHz": 8.69, "highest_NQR_line_MHz": 2.57}}}, "ground_state": {"method": "r²SCAN+U", "program": "our DFT code", "energy_above_hull_meV_per_atom": 0, "magnetic_order": "antiferromagnetic", "kind_of_order_is_decided_in_this_method": false}, "notes_on_the_results": {"notes": ["By Löwdin's projections, O1's p orbital along the axis of Vzz holds 1.44 electrons, and the two across it 1.79 each on average; O3's p orbital along the axis of Vzz holds 1.45 electrons, and the two across it 1.77 each on average; O5's p orbital along the axis of Vzz holds 1.45 electrons, and the two across it 1.80 each on average. These counts move charge from anions to cations, so they compare only between sites with like neighbours, and to about 0.03 electron. In our tests such counts followed large changes of a gradient, but not always those of about 10%.", "The remaining notes are on the crystal's structure and ground state.", "The magnetic order is undecided, since the lowest states are too close to rank with confidence.", "In rougher runs, whose k-points may differ, another magnetic order lies only 1.9 meV per Gd or Ni atom above the one that is given, and has a gap in r²SCAN+U that is about 0.4 eV narrower."]}, "run_times": {"this_property": ["Our DFT code, r²SCAN+U single point with electric field gradients (52 atoms, 90 k-points, spin-polarised): 4.1 min on 16 vCPUs (AMD EPYC).", "Our DFT code, r²SCAN+U single point (52 atoms, 90 k-points, spin-polarised): 5.5 min on 16 vCPUs (AMD EPYC).", "Together these used 2.6 vCPU-hours."]}}